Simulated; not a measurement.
{"formula": "TlZrF5", "space_group": "P2_1/c", "property": "electric field gradients and quadrupole couplings", "method": {"name": "r²SCAN", "program": "dft", "known_error": "In our tests on 74 crystals, 83 quadrupole couplings of various elements lay typically 10% from the measured ones, and within 25% four times in five, though small ones can be far off."}, "notes": ["The gradients are for atoms at rest. Vzz is the tensor's principal value of largest size. A coupling is the size of eQVzz/h, for the isotope's tabulated quadrupole moment Q (Stone, IAEA, INDC(NDS)-0833, 2021). A site's number counts its element's sites in the structure's order.", "Spin–orbit coupling is left out, which can move the gradients at and beside Tl. In our tests it moved some heavy elements' by next to nothing, and Bi's in Bi₂Se₃ by over half.", "We haven't compared a gradient at Tl with measurement, so the known error doesn't cover it.", "The remaining notes are on the crystal's structure and ground state.", "The gap of a halide in r²SCAN is typically 25 to 35% too narrow, by our tests.", "With spin–orbit coupling a gap in r²SCAN is usually too narrow, so it needn't be nearer the real one than the gap without."], "caution": "Some of these results are doubtful; see the notes after them.", "structure": {"cell": {"a": 7.311, "b": 7.959, "c": 7.954, "beta": 114.89}, "sites": [["Tl", "4e", 0.0652, 0.0404, 0.3016], ["Zr", "4e", 0.4882, 0.6623, 0.66], ["F", "4e", 0.1955, 0.7073, 0.5974], ["F", "4e", 0.2195, 0.2081, 0.6687], ["F", "4e", 0.3219, 0.0079, 0.9353], ["F", "4e", 0.4811, 0.7106, 0.9314], ["F", "4e", 0.4943, 0.5647, 0.2083]], "relaxed_in": "r²SCAN", "starting_structure": "a measured one from the Crystallography Open Database"}, "values": {"sites": {"Tl": {"Vzz_1e21_V_per_m2": -5.5, "asymmetry": 0.53}, "Zr": {"Vzz_1e21_V_per_m2": -7.76, "asymmetry": 0.27, "Vzz_axis": "at 21° to its shortest bond (to F)", "isotope": "91Zr", "quadrupole_coupling_size_MHz": 33.0, "highest_NQR_line_MHz": 9.77}, "F1": {"Vzz_1e21_V_per_m2": -4.08, "asymmetry": 0.9}, "F2": {"Vzz_1e21_V_per_m2": -4.71, "asymmetry": 0.68}, "F3": {"Vzz_1e21_V_per_m2": 5.36, "asymmetry": 0.96}, "F4": {"Vzz_1e21_V_per_m2": 9.25, "asymmetry": 0.39}, "F5": {"Vzz_1e21_V_per_m2": 9.18, "asymmetry": 0.42}}}, "ground_state": {"method": "r²SCAN", "program": "dft", "energy_above_hull_meV_per_atom": 0, "magnetic_order": "none"}, "notes_on_the_results": {"notes": ["Where the asymmetry is near 1, Vzz's sign and axis say little."]}, "run_times": {"this_property": ["r²SCAN single point with electric field gradients (28 atoms, 96 k-points): 14 s on 16 vCPUs (AMD EPYC)."]}}